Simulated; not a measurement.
{"formula": "Ce3Ga3Ge2O10S3", "space_group": "C2", "property": "relaxed structure and ground state", "method": {"name": "r²SCAN+D3", "program": "dft", "in_general": "The crystal is relaxed with density functional theory in a plane-wave PAW code, using r²SCAN+D3, with spin. That is r²SCAN, a meta-GGA functional, with the D3(BJ) correction for dispersion forces. DFT starts from a learned potential's guess (PET-MAD or PET-OMat) where that lies near the starting structure, and from the starting structure too where the guess goes far. A few collinear magnetic orders are tried wherever a moment survives, and the relaxation keeps the starting symmetry unless such an order lowers it. All this is at 0 K, for perfectly ordered crystals, without zero-point energy, spin–orbit coupling or a Hubbard U. D3 adds an attraction between pairs of atoms, whose strength goes by their elements and their numbers of neighbours. It is used with Becke–Johnson damping and without its three-body term. D4 has one, but its pair terms differ too, since they depend on charges and have other fitted numbers. In the binding between layers, chains or molecules, that difference outweighed the triples in about half of 38 crystals that we compared. For some elements the pairs' strength can change abruptly with the number of neighbours, which put steps of up to 75 meV per atom in the energies of their measured crystals as we scaled the cells. Such steps turned up with Cr, Mn, Fe, Co, Ni, Ge, Mo, Tc, Ru, Pd, In, Sn, W, Re, Tl and Pb, though seldom with some of them.", "caveats": ["The starting structure is from Yan et al., Dalton Transactions, 2025, doi:10.1039/d5dt01100k."]}, "notes": ["r²SCAN leaves the 4f electron of trivalent Ce at the Fermi level, which can make an insulator a metal. A partly filled 4f shell has several states in r²SCAN, and a calculation can end in one that is up to 0.1 eV per atom above the lowest.", "The dispersion term of r²SCAN+D3 can change abruptly with an atom's number of neighbours. As we scaled measured crystals' cells, this put steps of up to 5 meV per atom in the energies of some with Ge. We didn't check this crystal or its elements' references for such a step. One could make its cell and energy wrong."], "caution": "Some of these results are doubtful; see the notes after them.", "structure": {"cell": {"a": 22.868, "b": 10.063, "c": 14.79, "beta": 130.27}, "sites": [["Ce", "4c", 0.0095, 0, 0.3846], ["Ce", "4c", 0.0143, 0.9924, 0.8892], ["Ce", "4c", 0.1773, 0.568, 0.0526], ["Ce", "4c", 0.1795, 0.5701, 0.5547], ["Ce", "4c", 0.1877, 0.533, 0.8125], ["Ce", "4c", 0.1921, 0.5278, 0.3176], ["Ga", "2a", 0, 0.5534, 0], ["Ga", "2b", 0, 0.5561, 0.5], ["Ga", "4c", 0.0014, 0.5547, 0.2515], ["Ga", "4c", 0.0948, 0.2684, 0.0947], ["Ga", "4c", 0.0948, 0.2688, 0.3452], ["Ga", "4c", 0.0956, 0.2702, 0.5951], ["Ga", "4c", 0.0957, 0.2699, 0.8457], ["Ge", "4c", 0.166, 0.8638, 0.4206], ["Ge", "4c", 0.1666, 0.8645, 0.162], ["Ge", "4c", 0.1668, 0.8656, 0.661], ["Ge", "4c", 0.1677, 0.8661, 0.9236], ["O", "2a", 0, 0.1861, 0], ["O", "2b", 0, 0.1903, 0.5], ["O", "4c", 0.0005, 0.1882, 0.7498], ["O", "4c", 0.0778, 0.9376, 0.3141], ["O", "4c", 0.0799, 0.9394, 0.1015], ["O", "4c", 0.0802, 0.9435, 0.5934], ["O", "4c", 0.0826, 0.9451, 0.8116], ["O", "4c", 0.0871, 0.4533, 0.8367], ["O", "4c", 0.0885, 0.4522, 0.0881], ["O", "4c", 0.0882, 0.4535, 0.5876], ["O", "4c", 0.0896, 0.4524, 0.3404], ["O", "4c", 0.157, 0.8642, 0.0325], ["O", "4c", 0.1689, 0.6974, 0.6872], ["O", "4c", 0.1714, 0.6954, 0.4022], ["O", "4c", 0.1724, 0.6977, 0.9057], ["O", "4c", 0.1745, 0.696, 0.1919], ["O", "4c", 0.1765, 0.8607, 0.5509], ["O", "4c", 0.2465, 0.9573, 0.4755], ["O", "4c", 0.2479, 0.959, 0.2624], ["O", "4c", 0.2486, 0.955, 0.769], ["O", "4c", 0.2498, 0.4562, 0.0138], ["S", "4c", 0.0059, 0.6808, 0.8811], ["S", "4c", 0.0085, 0.6838, 0.3833], ["S", "4c", 0.1549, 0.1925, 0.5297], ["S", "4c", 0.1552, 0.1936, 0.0301], ["S", "4c", 0.161, 0.2144, 0.2861], ["S", "4c", 0.1637, 0.2191, 0.7884]], "relaxed_in": "r²SCAN+D3", "starting_structure": "a measured one, from a paper's table", "before_relaxation": {"space_group": "P-62c", "cell": {"a": 10.099, "c": 7.474}, "sites": [["Ce", "6h", 0.0232, 0.3805, 0.25], ["Ga", "6g", 0.8097, 0, 0], ["Ge", "4f", "1/3", "2/3", 0.0131], ["O", "2c", "1/3", "2/3", 0.25], ["O", "6g", 0.177, 0, 0], ["O", "12i", 0.1599, 0.5038, 0.5337], ["S", "6h", 0.014, 0.6902, 0.25]]}}, "values": {"volume_Å3_per_atom": 15.46, "density_g_per_cm3": 5.27, "formation_energy_eV_per_atom": -2.38, "band_gap_eV": 0.81, "least_direct_gap_eV": 0.81, "magnetic_order": "ferromagnetic", "net_spin_moment_μB_per_formula_unit": 3.0, "largest_atomic_spin_moment_μB": 0.93}, "notes_on_the_results": {"notes": ["Relaxed Ce₃Ga₃Ge₂O₁₀S₃: space group C2, 84 atoms in the primitive cell, 15.46 Å³ per atom, 5.27 g/cm³", "The crystal began in space group P-62c with 42 atoms in the primitive cell, and lost some of that symmetry.", "Neighbours: Ce1 and Ce5 have 6 O at 2.29 to 2.67 Å and 2 S at 3.18 to 3.19 Å [1 more O at 3.20 to 3.23 Å]. Ce2, Ce3, Ce4 and Ce6 have 7 O at 2.31 to 3.00 Å and 2 S at 3.14 to 3.20 Å [1 more S at 3.78 to 3.82 Å]. Ga1, Ga2, Ga3, Ga4, Ga5, Ga6 and Ga7 have 2 O at 1.85 Å (112 to 113° apart) and 2 S at 2.25 to 2.26 Å [GaO₂S₂ tetrahedron, angles 105 to 113°]. Ge1, Ge2, Ge3 and Ge4 have 4 O at 1.73 to 1.78 Å [GeO₄, with angles of 98 to 117°]. O1, O2, O3, O8, O9, O10 and O11 have 2 Ga at 1.85 Å (127 to 129° apart) and 2 Ce at 2.65 to 2.72 Å. O4, O5, O6, O7, O13, O14, O15, O16, O18, O19, O20 and O21 have 1 Ge at 1.73 Å and 2 Ce at 2.29 to 2.51 Å. O12 and O17 have 2 Ge at 1.78 Å (168 to 169° apart) and 2 Ce at 2.80 to 3.00 Å. S1, S2, S3, S4, S5 and S6 have 2 Ga at 2.25 to 2.26 Å (110 to 111° apart) and 2 Ce at 3.14 to 3.20 Å. The shortest Ga–Ga distance is 3.31 Å, Ce–Ge 3.44 Å, Ge–Ge 3.54 Å, Ce–Ga 3.60 Å and Ce–Ce 3.71 Å.", "Formation energy: −2.380 eV per atom, from fcc Ce (space group Fm-3m), α-Ga (space group Cmce), Ge (space group Fd-3m), O₂ molecules and orthorhombic S₈ (space group Fddd).", "Magnetism: undecided, since an order that lay near or below parallel spins in rougher runs has no final run on this structure. The results here are for the lowest that has one, which is ferromagnetic, with a net moment of 3.00 μB per formula unit (μ₀M = 0.108 T). The moments within atomic spheres, whose radii are about 0.4 of each atom's shortest bond and so grow with it, are Ce1 0.93, Ce2 0.93, Ce4 0.93, Ce3 0.93, Ce6 0.93, Ce5 0.93 μB.", "This is the lowest state found from 17 collinear starts. On the structure to which parallel spins first relaxed, rougher runs with fewer k-points give the states these energies in meV per Ce, by the share of Ce–Ce pairs that are opposed: half at 3.73 Å, 2/3 at 5.22 Å and none at 5.83 Å, −166; half at 3.73 Å, none at 5.22 Å and 2/3 at 5.83 Å, −166; half at 3.73 Å, none at 5.22 Å and none at 5.83 Å, −165; half at 3.73 Å, 2/3 at 5.22 Å and 2/3 at 5.83 Å, −165; all at 3.73 Å, none at 5.22 Å and none at 5.83 Å, −142; parallel, 0. With the full k-points, the best other state (half at 3.73 Å, 1/3 at 5.22 Å and 2/3 at 5.83 Å) lies 1.7 meV per Ce higher. Relaxing this state failed or led to another, so its structure is not its own minimum. The list leaves out further states, from −137 up.", "Parallel spins gain 166 meV per Ce by a distortion that changes the crystal's symmetry, to which an opposed order led. Much of that gain may come from another filling of the f orbitals, and not from the atoms' moves.", "Another order, which lay 42 meV per Ce below parallel spins in the rougher runs, has no final run on this state's structure. So their lead may be smaller, and none is counted.", "The list is from before parallel spins gained 166 meV per Ce, so its differences hold much of that gain, and aren't couplings of the spins.", "Band gap (r²SCAN+D3): 0.81 eV, direct, at a point near k = (0, 0.39, 0). Both edges belong to the majority spin. The valence bands are as high at Γ, to within 0.01 eV. Here k is in the reciprocal axes of the conventional cell."], "on_the_method": {"caveats": ["Another order, which lay 42 meV per Ce below parallel spins in the rougher runs, has no final run on this state's structure. So their lead may be smaller, and none is counted."]}}, "run_times": {"this_calculation": ["The learned potential PET-MAD, first guess at the structure, which DFT may not use (42 atoms): 15 s on 4 vCPUs (AMD EPYC).", "r²SCAN+D3 single point, 19 runs (spin-polarised): from 72 s (42 atoms, 4×4×4 k-mesh, light settings) to 21 min (84 atoms, 32 k-points, light settings) on 16 vCPUs, summing to 2.5 h.", "r²SCAN+D3 single point (42 atoms, 36 k-points, light settings): 3.2 min on 4 vCPUs (Intel Xeon).", "r²SCAN+D3 single point, 8 runs (84 atoms, spin-polarised): from 15 min to 3.5 h (both of those: 32 k-points, light settings) on 32 vCPUs, summing to 8.4 h.", "r²SCAN+D3 relaxation, 2 runs (42 atoms, spin-polarised): 9.7 min (80 k-points, 7 steps) and 15 min (36 k-points, 8 steps) on 16 vCPUs (Intel Xeon).", "r²SCAN+D3 relaxation, 2 runs (84 atoms, spin-polarised, 12 steps): 2.1 h (18 k-points) and 3.3 h (3×3×3 k-mesh) on 32 vCPUs (AMD EPYC).", "r²SCAN+D3 single point, with its SCF unconverged, 9 runs (spin-polarised): from 4.8 min (42 atoms, 36 k-points, light settings) to 82 min (84 atoms, 36 k-points) on 16 vCPUs, summing to 6.6 h.", "r²SCAN+D3 relaxation, with its SCF unconverged, 2 runs (84 atoms, spin-polarised): 39 min (3×3×3 k-mesh) and 50 min (18 k-points) on 16 vCPUs (Intel Xeon).", "r²SCAN+D3 single point with band energies, with its SCF unconverged, 2 runs (84 atoms, 36 k-points, spin-polarised): 47 min (bands at 48 k-points) and 49 min (bands at 15 k-points) on 16 vCPUs (AMD EPYC).", "r²SCAN+D3 single point with band energies, 2 runs (84 atoms, 36 k-points, spin-polarised): 2.9 h (bands at 48 k-points) and 2.9 h (bands at 15 k-points) on 16 vCPUs (Intel Xeon).", "s-dftd3, D3 dispersion energies at several volumes (84 atoms): 1 s on 4 vCPUs (AMD EPYC).", "Together these used 739 vCPU-hours."]}}